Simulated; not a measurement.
{"formula": "CaAuF6", "space_group": "P-1", "property": "Mössbauer parameters", "of": {"nucleus": "197Au"}, "method": {"name": "r²SCAN", "program": "dft", "known_error": "Those of linear gold(I) were 11 to 38% too small, and those of square-planar gold(III) up to 1.9 mm/s off, most of all where the measured one is near zero. These runs use the DFT code's usual PAW data, as the ground state did."}, "notes": ["The hyperfine field rests on the calculated magnetic order, leaves out its orbital and dipolar parts, which can be as large, and isn't given as a value. It has hardly been tested at this nucleus, and may be several times off.", "Spin–orbit coupling is left out, which can move the gradients at and beside Au. In our tests it moved some heavy elements' by next to nothing, and Bi's in Bi₂Se₃ by over half.", "The gradients are those of the magnetic state, whose order, uneven filling of the orbitals or slight distortion can give a site a gradient or an asymmetry that the structure's symmetry forbids.", "The remaining notes are on the crystal's structure and ground state.", "r²SCAN can choose the wrong magnetic order, or give one to a crystal that really has none."], "caution": "The crystal's structure or ground state is in some doubt; see the notes after the results.", "structure": {"cell": {"a": 4.227, "b": 5.304, "c": 5.658, "alpha": 74.63, "beta": 67.7, "gamma": 78.63}, "sites": [["Ca", "1a", 0, 0, 0], ["Au", "1h", 0.5, 0.5, 0.5], ["F", "2i", 0.1829, 0.2537, 0.5595], ["F", "2i", 0.1651, 0.6805, 0.7621], ["F", "2i", 0.4662, 0.7904, 0.1515]], "relaxed_in": "r²SCAN", "starting_structure": "a calculated one from the Alexandria database"}, "values": {"sites": {"Au": {"isomer_shift_mm_per_s": null, "quadrupole_splitting_mm_per_s": -1.83, "Vzz_1e21_V_per_m2": -17.3, "asymmetry": 0.04, "Vzz_axis": "at 89° to its shortest bond (to F)", "contact_hyperfine_field_T": null}}}, "ground_state": {"method": "r²SCAN", "program": "dft", "energy_above_hull_meV_per_atom": 67, "magnetic_order": "antiferromagnetic"}, "notes_on_the_results": {"notes": ["The parameters are for atoms at rest. Velocities are for the γ ray of 77.3 keV. The splitting has the sign of eQVzz, for the ground level's tabulated quadrupole moment Q of +547 mb (Stone, IAEA, INDC(NDS)-0833, 2021).", "At Au the isomer shift comes out as −1.25 mm/s.", "At Au the calculation gives a contact hyperfine field of size 18.1 T.", "By Löwdin's projections in the DFT code, Au's d orbitals hold 8.52 electrons, and dxy + dx²−y² − (dxz + dyz)/2 − dz² is −0.51, with z along the axis of Vzz. These counts move charge from anions to cations, so they compare only between sites with like neighbours, and to about 0.03 electron. A positive imbalance makes Vzz more positive, but uneven p orbitals, which aren't counted, often outweigh it.", "The isomer shift is against a source in Pt, from the density at the nucleus by a straight line that is fitted to the measured shifts of 12 sites. It misses those by nearly a fifth of their range, so the shift isn't given as a value.", "The remaining notes are on the crystal's structure and ground state.", "Without a U, the gap in r²SCAN of a compound with moments on an open d shell can be several times too narrow."]}, "run_times": {"this_property": ["r²SCAN single point with electric field gradients (16 atoms, 180 k-points, spin-polarised): 40 s on 16 vCPUs (Intel Xeon).", "r²SCAN single point (16 atoms, 180 k-points, spin-polarised): 31 s on 16 vCPUs (AMD EPYC).", "Together these used 19 vCPU-minutes."]}}